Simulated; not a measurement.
{"formula": "Sr3CaMn2FeO10", "space_group": "I4mm", "property": "electric field gradients and quadrupole couplings", "method": {"name": "r²SCAN+U (U = 1.7 eV on Mn and 2.5 eV on Fe)", "program": "dft", "known_error": "In our tests on 74 crystals, none a known magnet or with a U, 83 quadrupole couplings lay typically 10% from the measured ones, but small ones can be far off, and in four salts with nearly degenerate d orbitals Fe's Mössbauer splittings were mostly 1.6 to 3 times too large."}, "notes": ["The gradients are for atoms at rest. Vzz is the tensor's principal value of largest size. A coupling is the size of eQVzz/h, for the isotope's tabulated quadrupole moment Q (Stone, IAEA, INDC(NDS)-0833, 2021). A site's number counts its element's sites in the structure's order.", "The gradients are those of the magnetic state, whose order, uneven filling of the orbitals or slight distortion can give a site a gradient or an asymmetry that the structure's symmetry forbids. Where it makes a site's atoms differ, the largest is given. An NQR line leaves out the hyperfine field of that order, which would split it.", "The remaining notes are on the crystal's structure and ground state.", "r²SCAN+U can choose the wrong magnetic order, or give one to a crystal that really has none."], "caution": "The crystal's structure or ground state is in some doubt; see the notes after the results.", "structure": {"cell": {"a": 3.8, "c": 27.49}, "sites": [["Sr", "2a", 0, 0, 0], ["Sr", "2a", 0, 0, 0.1339], ["Sr", "2a", 0, 0, 0.2736], ["Ca", "2a", 0, 0, 0.4044], ["Mn", "2a", 0, 0, 0.5618], ["Mn", "2a", 0, 0, 0.8457], ["Fe", "2a", 0, 0, 0.7037], ["O", "2a", 0, 0, 0.4924], ["O", "2a", 0, 0, 0.633], ["O", "2a", 0, 0, 0.7751], ["O", "2a", 0, 0, 0.9132], ["O", "4b", 0, 0.5, 0.0639], ["O", "4b", 0, 0.5, 0.2041], ["O", "4b", 0, 0.5, 0.346]], "relaxed_in": "r²SCAN+U (U = 1.7 eV on Mn and 2.5 eV on Fe)", "starting_structure": "a calculated one from the Materials Project"}, "values": {"sites": {"Sr1": {"Vzz_1e21_V_per_m2": -4.35, "asymmetry": 0.0, "isotope": "87Sr", "quadrupole_coupling_size_MHz": 32.1, "highest_NQR_line_MHz": 5.35}, "Sr2": {"Vzz_1e21_V_per_m2": 1.07, "asymmetry": 0.0, "isotope": "87Sr", "quadrupole_coupling_size_MHz": 7.92, "highest_NQR_line_MHz": 1.32}, "Sr3": {"Vzz_1e21_V_per_m2": 1.4, "asymmetry": 0.0, "isotope": "87Sr", "quadrupole_coupling_size_MHz": 10.3, "highest_NQR_line_MHz": 1.72}, "Ca": {"Vzz_1e21_V_per_m2": -1.41, "asymmetry": 0.0, "isotope": "43Ca", "quadrupole_coupling_size_MHz": 1.39, "highest_NQR_line_MHz": 0.299}, "Mn1": {"Vzz_1e21_V_per_m2": -1.03, "asymmetry": 0.0, "Vzz_axis": "along c (towards a neighbouring O)", "isotope": "55Mn", "quadrupole_coupling_size_MHz": 8.19, "highest_NQR_line_MHz": 2.46}, "Mn2": {"Vzz_1e21_V_per_m2": -3.18, "asymmetry": 0.0, "Vzz_axis": "along c (towards a neighbouring O)", "isotope": "55Mn", "quadrupole_coupling_size_MHz": 25.4, "highest_NQR_line_MHz": 7.62}, "Fe": {"Vzz_1e21_V_per_m2": 0.15, "asymmetry": 0.0}, "O1": {"Vzz_1e21_V_per_m2": 8.59, "asymmetry": 0.0, "isotope": "17O", "quadrupole_coupling_size_MHz": 5.32, "highest_NQR_line_MHz": 1.6}, "O2": {"Vzz_1e21_V_per_m2": 12.3, "asymmetry": 0.0, "isotope": "17O", "quadrupole_coupling_size_MHz": 7.6, "highest_NQR_line_MHz": 2.28}, "O3": {"Vzz_1e21_V_per_m2": 11.5, "asymmetry": 0.0, "isotope": "17O", "quadrupole_coupling_size_MHz": 7.14, "highest_NQR_line_MHz": 2.14}, "O4": {"Vzz_1e21_V_per_m2": 7.05, "asymmetry": 0.0, "isotope": "17O", "quadrupole_coupling_size_MHz": 4.36, "highest_NQR_line_MHz": 1.31}, "O5": {"Vzz_1e21_V_per_m2": 12.0, "asymmetry": 0.01, "isotope": "17O", "quadrupole_coupling_size_MHz": 7.43, "highest_NQR_line_MHz": 2.23}, "O6": {"Vzz_1e21_V_per_m2": 13.1, "asymmetry": 0.01, "isotope": "17O", "quadrupole_coupling_size_MHz": 8.1, "highest_NQR_line_MHz": 2.43}, "O7": {"Vzz_1e21_V_per_m2": 11.5, "asymmetry": 0.09, "isotope": "17O", "quadrupole_coupling_size_MHz": 7.12, "highest_NQR_line_MHz": 2.13}}}, "ground_state": {"method": "r²SCAN+U", "program": "dft", "energy_above_hull_meV_per_atom": 28, "magnetic_order": "ferromagnetic", "kind_of_order_is_decided_in_this_method": false}, "notes_on_the_results": {"notes": ["By Löwdin's projections, Mn1's d orbitals hold 4.99 electrons, and dxy + dx²−y² − (dxz + dyz)/2 − dz² is −0.06, with z along the axis of Vzz; Mn2's d orbitals hold 4.98 electrons, and dxy + dx²−y² − (dxz + dyz)/2 − dz² is −0.08, with z along the axis of Vzz. These counts move charge from anions to cations, so they compare only between sites with like neighbours, and to about 0.03 electron. A positive imbalance makes Vzz more positive, but uneven p orbitals, which aren't counted, often outweigh it.", "At Sr1, Sr2, Sr3, Ca, Fe, O1, O2, O3, O4, O5, O6 and O7, a coarser mesh of k-points may change the gradient by up to a quarter, or by 0.04 × 10²¹ V/m² where it is small.", "The remaining notes are on the crystal's structure and ground state.", "The magnetic order is undecided, since the lowest states are too close to rank with confidence.", "The Fe ions lie on a symmetry axis and, by a rough count from the net moment, may have their d level partly filled, and no run started from a Jahn–Teller distortion that alternates from ion to ion. So r²SCAN+U could have missed a gap that needs such a distortion, or an order of the orbitals or charges.", "The electrons with a U may settle in several states, and this is the lowest that a search found in this cell.", "The crystal comes out as a metal with its U, which suits insulators: a U favours moments, and an order of charges or orbitals that would open a gap can be missed."]}, "run_times": {"this_property": ["r²SCAN+U single point with electric field gradients, 2 runs (17 atoms, spin-polarised): 59 s (484 k-points) and 1.9 min (1,152 k-points) on 16 vCPUs (AMD EPYC).", "r²SCAN+U single point (17 atoms, 648 k-points, spin-polarised): 89 s on 16 vCPUs (AMD EPYC).", "Together these used 69 vCPU-minutes."]}}